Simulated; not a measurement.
{"material": "amorphous Ca₀.₇Si₀.₃O₁.₃ on InP", "family": "amorphous insulators on silicon, germanium and other cubic channels", "design": {"channel": "InP", "host": "Ca", "guest": "Si", "share": 0.3, "nitrogen": 0}, "what": "one periodic stack of amorphous Ca₀.₇Si₀.₃O₁.₃ and InP(001), with two interfaces", "formula": "Ca47In48O99P40Si20", "method": "A stack is periodic, with two abrupt interfaces on InP(001), and has no native oxide, interlayer, hydrogen or fixed charge. Both of the channel's faces end in In. The insulator has just enough extra anions to take the electrons of the faces' cut bonds. The insulator was melted and quenched between the faces by the learned potential PET-MAD, with every mass set to 25 u, under restraints that keep the channel whole, its back bonds free of anions, the anions apart and the film unpolarised. Then r²SCAN relaxed it for up to about eight steps at one k-point, with the channel's inner planes held, and lined up the two sides by the potentials at their atoms. The insulator's edges are medians over 6 cells of the glass alone, which PET-MAD quenched and r²SCAN relaxed. They are from PBE0 with 1/ε∞ of exact exchange, in one snapshot of PET-MAD's zero-point and 300 K vibrations. The channel's edges are HSE06's at r²SCAN's lattice, with the valence edge raised as spin–orbit coupling raises r²SCAN's. The code is our DFT code, but for the channel's lattice and spin–orbit shift and the glass's ε∞, which are VASP's.", "check_against_measurements": {"summary": "This method failed its check, against internal photoemission from one group on 12 channels and photoemission from seven groups on silicon. Between channels, a change in the insulator's conduction edge over the channel's valence edge was 0.68 eV off (root mean square), where 0.5 was allowed and predicting no change gives 0.70. A change of insulator was 0.69 eV off for electrons, against 0.64, and 0.87 for holes, against 0.92. Without silica, both were about twice as far off as predicting no change. Against internal photoemission, the conduction edges of insulators other than silica lay 0.5 eV too low on silicon, on average, and 0.5 eV too high on germanium. Barriers for holes were 0.7 eV too high on average, and Al₂O₃'s and HfO₂'s on silicon 0.9 to 2.3 eV too high. Nine of the alloy channels weren't compared, SiGe among them. The channel's gap, which the barrier for electrons subtracts, is unchecked, as are the density, the permittivity and the bonds.", "properties": {}}, "caveats": ["The potential feels no long-range field, and it sets where the ions near the interface end up, and so the interface's dipole. Melting eight pairs again in r²SCAN moved their mean barriers by up to 0.7 eV, and the standard errors leave that out.", "A stack has a gap if r²SCAN gives it over 0.3 eV at its one k-point. The others are averaged in, and the mean is unsound if they are the majority.", "By our own rule, a cell is partly crystallised if its cations' strongest Bragg peak is over half a perfect crystal's. Glassy ones have 0.15 to 0.4 of it, and some lie between.", "The hybrid's gaps of these glasses can miss those of real films by about 2 eV either way. Silica's is 9.9 eV against a measured 8.9 (Afanas'ev and Stesmans, 2000)."], "this_stack": {"electron_barrier_ev": 3.335, "hole_barrier_ev": 1.676, "r2scan_gap_at_one_k_point_ev": 1.451}, "mean_of_all_stacks": {"electron_barrier_ev": 2.895, "hole_barrier_ev": 2.113, "percent_with_a_gap": 90.0}, "partly_crystallised": false, "strongest_bragg_peak_of_the_cations": 0.169, "mean_atom_of_the_channel_faces": {"bonds_to_insulator_anions": 2.188, "bonds_to_insulator_cations": 0.125, "bonds_along_the_face": 0.0, "share_with_under_four_bonds": 0.062}, "largest_force_left_ev_angstrom": 0.023, "quench_ps": 14.1, "structure_from_learned_potential": {"lattice_angstrom": [[11.81, 0.0, 0.0], [0.0, 11.81, 0.0], [0.0, 0.0, 36.111]], "sites_fractional": [["In", 0.0153, 0.0277, 0.3981], ["In", 0.2643, 0.258, 0.4196], ["In", 0.0464, 0.5168, 0.4145], ["In", 0.2541, 0.7666, 0.4033], ["In", 0.5354, 0.0336, 0.4159], ["In", 0.7598, 0.2398, 0.4114], ["In", 0.4716, 0.4728, 0.3989], ["In", 0.7906, 0.7801, 0.4042], ["P", 0.1401, 0.3756, 0.3712], ["P", 0.3842, 0.1305, 0.3737], ["P", 0.1306, 0.8878, 0.3621], ["P", 0.384, 0.6394, 0.3666], ["P", 0.6366, 0.376, 0.3702], ["P", 0.8728, 0.1375, 0.3618], ["P", 0.6348, 0.888, 0.3711], ["P", 0.8936, 0.622, 0.3714], ["In", 0.0104, 0.263, 0.3269], ["In", 0.2643, 0.0143, 0.3267], ["In", 0.0027, 0.7515, 0.3264], ["In", 0.2521, 0.5043, 0.3274], ["In", 0.5029, 0.2507, 0.3283], ["In", 0.7517, 0.0025, 0.3253], ["In", 0.5132, 0.7621, 0.3271], ["In", 0.7574, 0.5074, 0.3285], ["P", 0.125, 0.125, 0.2862], ["P", 0.375, 0.375, 0.2862], ["P", 0.125, 0.625, 0.2862], ["P", 0.375, 0.875, 0.2862], ["P", 0.625, 0.125, 0.2862], ["P", 0.875, 0.375, 0.2862], ["P", 0.625, 0.625, 0.2862], ["P", 0.875, 0.875, 0.2862], ["In", 0.0, 0.0, 0.2453], ["In", 0.25, 0.25, 0.2453], ["In", 0.0, 0.5, 0.2453], ["In", 0.25, 0.75, 0.2453], ["In", 0.5, 0.0, 0.2453], ["In", 0.75, 0.25, 0.2453], ["In", 0.5, 0.5, 0.2453], ["In", 0.75, 0.75, 0.2453], ["P", 0.125, 0.375, 0.2044], ["P", 0.375, 0.125, 0.2044], ["P", 0.125, 0.875, 0.2044], ["P", 0.375, 0.625, 0.2044], ["P", 0.625, 0.375, 0.2044], ["P", 0.875, 0.125, 0.2044], ["P", 0.625, 0.875, 0.2044], ["P", 0.875, 0.625, 0.2044], ["In", 0.0, 0.25, 0.1635], ["In", 0.25, 0.0, 0.1635], ["In", 0.0, 0.75, 0.1635], ["In", 0.25, 0.5, 0.1635], ["In", 0.5, 0.25, 0.1635], ["In", 0.75, 0.0, 0.1635], ["In", 0.5, 0.75, 0.1635], ["In", 0.75, 0.5, 0.1635], ["P", 0.125, 0.125, 0.1226], ["P", 0.375, 0.375, 0.1226], ["P", 0.125, 0.625, 0.1226], ["P", 0.375, 0.875, 0.1226], ["P", 0.625, 0.125, 0.1226], ["P", 0.875, 0.375, 0.1226], ["P", 0.625, 0.625, 0.1226], ["P", 0.875, 0.875, 0.1226], ["In", 0.9984, 0.9991, 0.0793], ["In", 0.2531, 0.2466, 0.0848], ["In", 0.9928, 0.5053, 0.0815], ["In", 0.2425, 0.7583, 0.0831], ["In", 0.5077, 0.996, 0.0793], ["In", 0.757, 0.2399, 0.0796], ["In", 0.5048, 0.4964, 0.0831], ["In", 0.7553, 0.7481, 0.0787], ["P", 0.1225, 0.3688, 0.0473], ["P", 0.3788, 0.1311, 0.0426], ["P", 0.1158, 0.8631, 0.0378], ["P", 0.3801, 0.6358, 0.0481], ["P", 0.6231, 0.3645, 0.0414], ["P", 0.883, 0.1233, 0.0322], ["P", 0.6375, 0.875, 0.0324], ["P", 0.8889, 0.6329, 0.0351], ["In", 0.0331, 0.2535, 0.9961], ["In", 0.23, 0.0198, 0.0092], ["In", 0.0455, 0.7277, 0.978], ["In", 0.2596, 0.4974, 0.0157], ["In", 0.4692, 0.2793, 0.0], ["In", 0.8026, 0.9593, 0.9885], ["In", 0.5011, 0.7364, 0.0004], ["In", 0.7394, 0.5088, 0.0074], ["O", 0.7554, 0.5213, 0.4862], ["Ca", 0.6332, 0.4845, 0.8551], ["Si", 0.7396, 0.6243, 0.6751], ["O", 0.0028, 0.8977, 0.6477], ["O", 0.3267, 0.9646, 0.9643], ["Si", 0.787, 0.991, 0.8963], ["Ca", 0.5976, 0.8223, 0.4949], ["O", 0.1897, 0.0001, 0.7983], ["O", 0.9792, 0.9373, 0.4997], ["O", 0.8056, 0.5843, 0.869], ["O", 0.6883, 0.4731, 0.7943], ["O", 0.0711, 0.2451, 0.5954], ["O", 0.6846, 0.517, 0.6968], ["Ca", 0.6222, 0.097, 0.505], ["Ca", 0.6235, 0.2923, 0.7846], ["Ca", 0.5835, 0.5436, 0.7498], ["Ca", 0.2577, 0.2792, 0.6306], ["Ca", 0.5321, 0.7841, 0.8904], ["Si", 0.4386, 0.2116, 0.8515], ["Ca", 0.0809, 0.7943, 0.4671], ["Ca", 0.4438, 0.3538, 0.5681], ["O", 0.6079, 0.0713, 0.7642], ["O", 0.9098, 0.5883, 0.7707], ["Ca", 0.1918, 0.8398, 0.6577], ["O", 0.3034, 0.1738, 0.4688], ["O", 0.1455, 0.6558, 0.5118], ["Ca", 0.1366, 0.7911, 0.5626], ["Si", 0.7944, 0.6506, 0.4874], ["O", 0.2771, 0.4179, 0.5893], ["Si", 0.9557, 0.2729, 0.6184], ["O", 0.4431, 0.1745, 0.527], ["O", 0.9356, 0.6645, 0.4882], ["O", 0.2638, 0.959, 0.709], ["O", 0.9572, 0.7439, 0.5911], ["Ca", 0.823, 0.1061, 0.7571], ["O", 0.3524, 0.8786, 0.8985], ["Si", 0.5776, 0.2003, 0.623], ["O", 0.7672, 0.4178, 0.5618], ["O", 0.4728, 0.8787, 0.8191], ["O", 0.0523, 0.4806, 0.4718], ["O", 0.5472, 0.7349, 0.5937], ["Si", 0.036, 0.5749, 0.5046], ["O", 0.6968, 0.6122, 0.6304], ["Ca", 0.832, 0.7305, 0.9079], ["O", 0.532, 0.7279, 0.763], ["Ca", 0.0661, 0.9791, 0.9329], ["Si", 0.8227, 0.2286, 0.8569], ["Ca", 0.3473, 0.1092, 0.9226], ["O", 0.3133, 0.0033, 0.6396], ["O", 0.6394, 0.1549, 0.4396], ["O", 0.1692, 0.444, 0.9143], ["O", 0.2305, 0.1835, 0.7552], ["Si", 0.0829, 0.497, 0.9446], ["Ca", 0.6019, 0.1827, 0.7091], ["O", 0.3007, 0.8994, 0.5436], ["Ca", 0.0104, 0.5785, 0.7212], ["Ca", 0.1218, 0.9092, 0.7446], ["Ca", 0.8821, 0.5586, 0.5972], ["O", 0.9495, 0.2274, 0.8737], ["Ca", 0.6142, 0.0103, 0.8263], ["O", 0.9404, 0.2055, 0.6578], ["O", 0.2297, 0.169, 0.5399], ["O", 0.1456, 0.5702, 0.9783], ["O", 0.2411, 0.8696, 0.4477], ["Si", 0.3106, 0.8467, 0.9402], ["O", 0.4418, 0.2115, 0.6139], ["Si", 0.3066, 0.0606, 0.6807], ["O", 0.7354, 0.49, 0.949], ["O", 0.9179, 0.9539, 0.8897], ["Ca", 0.1461, 0.366, 0.5503], ["O", 0.8164, 0.9132, 0.6078], ["Ca", 0.3006, 0.5531, 0.631], ["O", 0.0169, 0.9465, 0.576], ["Ca", 0.6283, 0.2004, 0.9111], ["O", 0.2186, 0.1681, 0.6791], ["Ca", 0.3278, 0.9778, 0.4866], ["Ca", 0.8206, 0.0565, 0.6524], ["O", 0.3166, 0.3611, 0.5137], ["O", 0.8766, 0.6111, 0.6728], ["O", 0.0908, 0.1717, 0.4285], ["O", 0.4811, 0.2316, 0.9463], ["O", 0.9851, 0.387, 0.7221], ["Ca", 0.1452, 0.2712, 0.8753], ["O", 0.5369, 0.3033, 0.8432], ["O", 0.7491, 0.3223, 0.8794], ["O", 0.7445, 0.7083, 0.5252], ["O", 0.478, 0.6061, 0.6519], ["Si", 0.9877, 0.2102, 0.4569], ["Ca", 0.8692, 0.3805, 0.5034], ["O", 0.533, 0.5131, 0.5888], ["O", 0.5354, 0.5122, 0.9128], ["O", 0.9191, 0.8915, 0.4304], ["Ca", 0.6242, 0.5562, 0.5351], ["O", 0.6255, 0.0757, 0.634], ["O", 0.338, 0.2673, 0.8775], ["Si", 0.6225, 0.5711, 0.9414], ["O", 0.4203, 0.114, 0.7014], ["Si", 0.8853, 0.9668, 0.4686], ["Si", 0.5588, 0.7762, 0.8041], ["Ca", 0.3718, 0.4115, 0.9214], ["Ca", 0.9008, 0.8095, 0.6913], ["O", 0.3535, 0.4144, 0.4339], ["O", 0.144, 0.6536, 0.4278], ["O", 0.8996, 0.3071, 0.441], ["O", 0.9194, 0.8491, 0.9621], ["O", 0.4612, 0.6377, 0.5102], ["O", 0.6282, 0.2472, 0.5827], ["Ca", 0.6549, 0.8783, 0.7352], ["O", 0.399, 0.1404, 0.8153], ["Ca", 0.7877, 0.6505, 0.8107], ["O", 0.6996, 0.894, 0.8836], ["Ca", 0.0279, 0.0577, 0.8493], ["Ca", 0.0457, 0.1074, 0.5461], ["O", 0.7628, 0.2647, 0.7334], ["O", 0.8065, 0.9776, 0.7097], ["Si", 0.5605, 0.6185, 0.6169], ["O", 0.7586, 0.043, 0.9378], ["Ca", 0.3154, 0.5369, 0.4849], ["O", 0.7607, 0.227, 0.5245], ["Ca", 0.8299, 0.3732, 0.6844], ["O", 0.8105, 0.2304, 0.8122], ["O", 0.1747, 0.8156, 0.944], ["O", 0.7608, 0.95, 0.484], ["Ca", 0.0592, 0.2193, 0.7091], ["Ca", 0.8691, 0.4009, 0.7732], ["O", 0.9361, 0.4044, 0.627], ["O", 0.0784, 0.7646, 0.7106], ["Ca", 0.8696, 0.4484, 0.9068], ["O", 0.5806, 0.5838, 0.9854], ["O", 0.2446, 0.7251, 0.6078], ["Si", 0.3239, 0.2231, 0.5105], ["O", 0.8504, 0.2207, 0.592], ["O", 0.5037, 0.9614, 0.4658], ["O", 0.6266, 0.9392, 0.5452], ["O", 0.7106, 0.747, 0.6922], ["Ca", 0.3522, 0.0531, 0.578], ["O", 0.6237, 0.2849, 0.6552], ["O", 0.1728, 0.0689, 0.8877], ["Ca", 0.6253, 0.9045, 0.6042], ["Si", 0.1429, 0.1271, 0.7834], ["O", 0.7591, 0.1018, 0.8679], ["O", 0.0195, 0.2385, 0.4989], ["O", 0.352, 0.3964, 0.9822], ["O", 0.1269, 0.1206, 0.974], ["O", 0.7355, 0.7232, 0.4543], ["O", 0.9065, 0.0953, 0.4526], ["O", 0.9915, 0.5977, 0.9322], ["O", 0.996, 0.5045, 0.5406], ["O", 0.6562, 0.6978, 0.9289], ["Ca", 0.8178, 0.8824, 0.5422], ["Ca", 0.3929, 0.0493, 0.7614], ["Ca", 0.3876, 0.738, 0.5605], ["O", 0.1076, 0.2034, 0.818], ["Si", 0.7521, 0.2818, 0.5654], ["Ca", 0.3347, 0.2964, 0.7203], ["O", 0.403, 0.7522, 0.9537], ["O", 0.5119, 0.3554, 0.7345], ["O", 0.0023, 0.388, 0.9582], ["O", 0.4909, 0.1047, 0.8772], ["Ca", 0.5163, 0.4301, 0.6738], ["O", 0.0278, 0.0885, 0.7588], ["Ca", 0.3181, 0.9792, 0.8469], ["O", 0.322, 0.407, 0.6714], ["O", 0.5724, 0.6802, 0.8363], ["O", 0.6846, 0.8401, 0.7981], ["Si", 0.95, 0.8727, 0.6073]]}, "structure_after_r2scan": {"lattice_angstrom": [[11.81, 0.0, 0.0], [0.0, 11.81, 0.0], [0.0, 0.0, 36.111]], "sites_fractional": [["In", 0.01, 0.019, 0.4008], ["In", 0.2532, 0.251, 0.4204], ["In", 0.0431, 0.5118, 0.4149], ["In", 0.2464, 0.7627, 0.4056], ["In", 0.5234, 0.0238, 0.4148], ["In", 0.7456, 0.231, 0.4111], ["In", 0.4659, 0.4678, 0.4015], ["In", 0.7811, 0.7732, 0.4041], ["P", 0.1356, 0.3711, 0.3712], ["P", 0.3763, 0.1284, 0.3736], ["P", 0.1263, 0.8833, 0.3627], ["P", 0.3809, 0.637, 0.3686], ["P", 0.6301, 0.3736, 0.3706], ["P", 0.8698, 0.1307, 0.3633], ["P", 0.6302, 0.8841, 0.3703], ["P", 0.8913, 0.6187, 0.3718], ["In", 0.0054, 0.2577, 0.3277], ["In", 0.2599, 0.0101, 0.327], ["In", 0.9994, 0.7485, 0.3266], ["In", 0.2502, 0.5023, 0.3284], ["In", 0.4989, 0.2477, 0.3287], ["In", 0.7494, 0.9997, 0.3255], ["In", 0.5088, 0.7574, 0.3274], ["In", 0.7543, 0.504, 0.3289], ["P", 0.125, 0.125, 0.2862], ["P", 0.375, 0.375, 0.2862], ["P", 0.125, 0.625, 0.2862], ["P", 0.375, 0.875, 0.2862], ["P", 0.625, 0.125, 0.2862], ["P", 0.875, 0.375, 0.2862], ["P", 0.625, 0.625, 0.2862], ["P", 0.875, 0.875, 0.2862], ["In", 0.0, 0.0, 0.2453], ["In", 0.25, 0.25, 0.2453], ["In", 0.0, 0.5, 0.2453], ["In", 0.25, 0.75, 0.2453], ["In", 0.5, 0.0, 0.2453], ["In", 0.75, 0.25, 0.2453], ["In", 0.5, 0.5, 0.2453], ["In", 0.75, 0.75, 0.2453], ["P", 0.125, 0.375, 0.2044], ["P", 0.375, 0.125, 0.2044], ["P", 0.125, 0.875, 0.2044], ["P", 0.375, 0.625, 0.2044], ["P", 0.625, 0.375, 0.2044], ["P", 0.875, 0.125, 0.2044], ["P", 0.625, 0.875, 0.2044], ["P", 0.875, 0.625, 0.2044], ["In", 0.0, 0.25, 0.1635], ["In", 0.25, 0.0, 0.1635], ["In", 0.0, 0.75, 0.1635], ["In", 0.25, 0.5, 0.1635], ["In", 0.5, 0.25, 0.1635], ["In", 0.75, 0.0, 0.1635], ["In", 0.5, 0.75, 0.1635], ["In", 0.75, 0.5, 0.1635], ["P", 0.125, 0.125, 0.1226], ["P", 0.375, 0.375, 0.1226], ["P", 0.125, 0.625, 0.1226], ["P", 0.375, 0.875, 0.1226], ["P", 0.625, 0.125, 0.1226], ["P", 0.875, 0.375, 0.1226], ["P", 0.625, 0.625, 0.1226], ["P", 0.875, 0.875, 0.1226], ["In", 0.9967, 0.9995, 0.0792], ["In", 0.2523, 0.2469, 0.0844], ["In", 0.9924, 0.5048, 0.0813], ["In", 0.2397, 0.7605, 0.0833], ["In", 0.5057, 0.9962, 0.0794], ["In", 0.7559, 0.2396, 0.0794], ["In", 0.5031, 0.497, 0.0826], ["In", 0.7526, 0.749, 0.0785], ["P", 0.1185, 0.3659, 0.047], ["P", 0.3736, 0.1269, 0.0421], ["P", 0.107, 0.8586, 0.0383], ["P", 0.3739, 0.6346, 0.0484], ["P", 0.6178, 0.36, 0.0411], ["P", 0.8778, 0.1202, 0.0319], ["P", 0.6287, 0.8713, 0.0325], ["P", 0.8838, 0.6301, 0.0349], ["In", 0.0277, 0.2482, 0.9962], ["In", 0.2228, 0.0133, 0.0096], ["In", 0.0272, 0.7202, 0.9789], ["In", 0.251, 0.4997, 0.015], ["In", 0.4597, 0.2783, 0.9995], ["In", 0.7882, 0.9566, 0.9891], ["In", 0.4918, 0.7324, 0.9994], ["In", 0.7329, 0.5056, 0.0074], ["O", 0.7281, 0.4999, 0.4811], ["Ca", 0.6112, 0.4712, 0.8567], ["Si", 0.7045, 0.6146, 0.675], ["O", 0.9539, 0.8864, 0.6485], ["O", 0.3146, 0.9538, 0.9644], ["Si", 0.7644, 0.982, 0.897], ["Ca", 0.568, 0.8014, 0.4909], ["O", 0.1634, 0.9903, 0.799], ["O", 0.9554, 0.9148, 0.5022], ["O", 0.7827, 0.575, 0.87], ["O", 0.6584, 0.4597, 0.7955], ["O", 0.0392, 0.2425, 0.5962], ["O", 0.6489, 0.5074, 0.6968], ["Ca", 0.5991, 0.0782, 0.5035], ["Ca", 0.5919, 0.2787, 0.7858], ["Ca", 0.5516, 0.5301, 0.7511], ["Ca", 0.2233, 0.2732, 0.6312], ["Ca", 0.5088, 0.774, 0.8903], ["Si", 0.4129, 0.1977, 0.8534], ["Ca", 0.0621, 0.7808, 0.4676], ["Ca", 0.4123, 0.3497, 0.5697], ["O", 0.5767, 0.0604, 0.7656], ["O", 0.8768, 0.576, 0.7706], ["Ca", 0.1508, 0.8373, 0.6566], ["O", 0.2819, 0.1656, 0.4699], ["O", 0.1143, 0.6477, 0.5131], ["Ca", 0.1088, 0.7865, 0.562], ["Si", 0.7679, 0.629, 0.4831], ["O", 0.2461, 0.4128, 0.5902], ["Si", 0.921, 0.2671, 0.6182], ["O", 0.4179, 0.1577, 0.5278], ["O", 0.9094, 0.6432, 0.4838], ["O", 0.2257, 0.9528, 0.7091], ["O", 0.9174, 0.7437, 0.5867], ["Ca", 0.7896, 0.0937, 0.758], ["O", 0.3279, 0.8609, 0.8987], ["Si", 0.5462, 0.1931, 0.6234], ["O", 0.7354, 0.4078, 0.5594], ["O", 0.4491, 0.8624, 0.823], ["O", 0.0452, 0.4692, 0.4719], ["O", 0.5125, 0.7345, 0.5967], ["Si", 0.0105, 0.5618, 0.5039], ["O", 0.6644, 0.6022, 0.63], ["Ca", 0.8097, 0.7217, 0.9082], ["O", 0.5, 0.7144, 0.7651], ["Ca", 0.0463, 0.9708, 0.9341], ["Si", 0.7997, 0.2188, 0.8576], ["Ca", 0.3188, 0.1048, 0.925], ["O", 0.2759, 0.9983, 0.64], ["O", 0.626, 0.1442, 0.439], ["O", 0.1506, 0.4354, 0.9148], ["O", 0.2008, 0.1736, 0.7561], ["Si", 0.0657, 0.4906, 0.9451], ["Ca", 0.5692, 0.1704, 0.7098], ["O", 0.2767, 0.8896, 0.5438], ["Ca", 0.9773, 0.5675, 0.7209], ["Ca", 0.0929, 0.8937, 0.7463], ["Ca", 0.8458, 0.5497, 0.5944], ["O", 0.9263, 0.2162, 0.8745], ["Ca", 0.5867, 0.9973, 0.8271], ["O", 0.9055, 0.1979, 0.6574], ["O", 0.2048, 0.1643, 0.5414], ["O", 0.13, 0.5642, 0.9784], ["O", 0.2149, 0.8688, 0.4485], ["Si", 0.2918, 0.8353, 0.9411], ["O", 0.4102, 0.207, 0.6151], ["Si", 0.2709, 0.0541, 0.6812], ["O", 0.7235, 0.4888, 0.9493], ["O", 0.8953, 0.9437, 0.8907], ["Ca", 0.12, 0.3574, 0.5495], ["O", 0.789, 0.9205, 0.6013], ["Ca", 0.2628, 0.5485, 0.6327], ["O", 0.0095, 0.9423, 0.5812], ["Ca", 0.6023, 0.1902, 0.9098], ["O", 0.1847, 0.1632, 0.6799], ["Ca", 0.3098, 0.9714, 0.4877], ["Ca", 0.7909, 0.0439, 0.6523], ["O", 0.2964, 0.3522, 0.5145], ["O", 0.8416, 0.6027, 0.674], ["O", 0.0769, 0.169, 0.43], ["O", 0.4588, 0.2277, 0.9459], ["O", 0.9507, 0.3762, 0.7217], ["Ca", 0.1209, 0.262, 0.8751], ["O", 0.5151, 0.287, 0.8469], ["O", 0.7283, 0.3132, 0.8806], ["O", 0.7164, 0.6835, 0.5212], ["O", 0.4451, 0.5884, 0.6495], ["Si", 0.9724, 0.2002, 0.4587], ["Ca", 0.8411, 0.3642, 0.5034], ["O", 0.5046, 0.5149, 0.5838], ["O", 0.5195, 0.5027, 0.915], ["O", 0.9097, 0.8788, 0.4311], ["Ca", 0.5926, 0.5353, 0.5291], ["O", 0.5929, 0.0671, 0.6327], ["O", 0.3125, 0.2567, 0.8785], ["Si", 0.6065, 0.5647, 0.9428], ["O", 0.3858, 0.105, 0.7019], ["Si", 0.8698, 0.9515, 0.4693], ["Si", 0.5327, 0.7621, 0.8057], ["Ca", 0.3547, 0.4016, 0.9215], ["Ca", 0.8649, 0.7975, 0.6935], ["O", 0.3429, 0.4063, 0.434], ["O", 0.152, 0.638, 0.4317], ["O", 0.8815, 0.2936, 0.4428], ["O", 0.9041, 0.8451, 0.9639], ["O", 0.4352, 0.6346, 0.5062], ["O", 0.5967, 0.2437, 0.5836], ["Ca", 0.6202, 0.8658, 0.7356], ["O", 0.3748, 0.13, 0.8165], ["Ca", 0.7576, 0.6369, 0.8111], ["O", 0.6769, 0.885, 0.8844], ["Ca", 0.0035, 0.0463, 0.85], ["Ca", 0.0199, 0.1007, 0.5493], ["O", 0.7294, 0.2529, 0.7344], ["O", 0.7698, 0.9683, 0.7103], ["Si", 0.5292, 0.6115, 0.6154], ["O", 0.7383, 0.0346, 0.9385], ["Ca", 0.2855, 0.5313, 0.4816], ["O", 0.7276, 0.2142, 0.5243], ["Ca", 0.7933, 0.363, 0.6843], ["O", 0.7852, 0.2217, 0.8131], ["O", 0.1555, 0.8087, 0.9464], ["O", 0.7417, 0.9346, 0.4808], ["Ca", 0.0233, 0.208, 0.7094], ["Ca", 0.8362, 0.3887, 0.7729], ["O", 0.8955, 0.3978, 0.6267], ["O", 0.0445, 0.755, 0.7106], ["Ca", 0.8525, 0.4398, 0.9065], ["O", 0.5699, 0.5768, 0.9874], ["O", 0.2094, 0.719, 0.6086], ["Si", 0.3015, 0.2137, 0.5118], ["O", 0.8196, 0.2132, 0.5909], ["O", 0.4825, 0.9497, 0.4635], ["O", 0.5988, 0.9168, 0.5409], ["O", 0.6736, 0.7369, 0.6922], ["Ca", 0.321, 0.0435, 0.5793], ["O", 0.593, 0.2744, 0.6564], ["O", 0.1492, 0.0584, 0.8886], ["Ca", 0.5975, 0.9009, 0.6006], ["Si", 0.1132, 0.1159, 0.784], ["O", 0.7354, 0.0921, 0.8684], ["O", 0.9981, 0.2296, 0.5011], ["O", 0.3427, 0.3958, 0.9826], ["O", 0.1235, 0.1162, 0.9734], ["O", 0.7108, 0.7048, 0.4504], ["O", 0.9002, 0.0794, 0.4546], ["O", 0.9737, 0.5905, 0.9327], ["O", 0.9645, 0.4911, 0.5389], ["O", 0.6341, 0.6935, 0.9308], ["Ca", 0.7862, 0.8554, 0.5395], ["Ca", 0.3584, 0.0441, 0.762], ["Ca", 0.3611, 0.7262, 0.5598], ["O", 0.0811, 0.1926, 0.8189], ["Si", 0.7197, 0.2721, 0.5647], ["Ca", 0.3007, 0.2886, 0.7207], ["O", 0.3836, 0.7405, 0.955], ["O", 0.4788, 0.3437, 0.7359], ["O", 0.9853, 0.3828, 0.9598], ["O", 0.4604, 0.0896, 0.8791], ["Ca", 0.4822, 0.4192, 0.6746], ["O", 0.9974, 0.0762, 0.7602], ["Ca", 0.2933, 0.967, 0.8486], ["O", 0.2881, 0.4002, 0.6726], ["O", 0.5508, 0.6651, 0.8374], ["O", 0.6571, 0.827, 0.7983], ["Si", 0.9184, 0.8699, 0.6056]]}, "definitions": "The barrier for holes is the channel's valence edge less the insulator's, and that for electrons is the insulator's conduction edge less the channel's. By our own rule, the glass's valence edge passes over one filled level for every 20 anions, which in oxides usually puts it 0.2 to 0.7 eV under the highest, and with nitrogen can put it further. Its conduction edge passes over up to as many empty levels that are spread over fewer than ten atoms.", "run_times": ["r²SCAN and HSE06 on the channel's crystal in our DFT code (8 atoms): 28 s on 16 vCPUs (AMD EPYC).", "melt, quench and vibrations of the glass with PET-MAD, 6 runs (115 atoms): 1,193 to 2,113 s each on 4 vCPUs (Intel Xeon).", "r²SCAN relaxation of the glass in our DFT code, 6 runs (115 atoms): 186 to 749 s each on 16 vCPUs (AMD EPYC).", "levels of the glass in our DFT code, once with HSE06 and twice with dielectric-dependent PBE0, 6 runs (115 atoms): 310 to 515 s each on 16 vCPUs (AMD EPYC).", "melt and quench of the insulator on the channel with PET-MAD, 10 runs (254 atoms): 796 to 2,909 s each on 16 vCPUs (AMD EPYC, Intel Xeon).", "r²SCAN relaxation of the stack in our DFT code, 10 runs (254 atoms): 269 to 542 s each on 16 vCPUs (AMD EPYC, Intel Xeon)."]}